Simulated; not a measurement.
{"formula": "BaLu2F8", "space_group": "C2/m", "property": "band gap", "method": {"name": "HSE06, without phonons or spin–orbit coupling, but for the values that name the coupling", "program": "dft"}, "notes": ["The change that spin–orbit coupling makes to the gap is from HSE06 made self-consistent with it.", "Coordinates of k are in the reciprocal axes of the conventional cell.", "The remaining notes are on the crystal's structure and ground state.", "r²SCAN puts Lu's filled 4f levels above fluorine's 2p band, so a fluoride's gap can be too narrow in r²SCAN. In our tests two Lu fluorides' gaps lay 1.2 to 1.3 eV under those with Y in place of Lu, against 0.2 to 0.3 in HSE06."], "structure": {"cell": {"a": 6.879, "b": 10.368, "c": 4.218, "beta": 99.39}, "sites": [["Ba", "2a", 0, 0, 0], ["Lu", "4h", 0, 0.3243, 0.5], ["F", "4g", 0, 0.2621, 0], ["F", "4i", 0.3949, 0, 0.2253], ["F", "8j", 0.1877, 0.1408, 0.5612]], "relaxed_in": "r²SCAN", "starting_structure": "a calculated one, made by putting other elements into a structure from the Materials Project or the Crystallography Open Database and relaxing it with the learned potential PET-OMat"}, "values": {"band_gap_eV": 9.45, "gap_type": "indirect", "valence_top_at": "zone-boundary point k = (0, 1, 0)", "conduction_bottom_at": "Γ", "least_direct_gap_eV": 9.6, "least_direct_gap_at": "Γ", "band_gap_with_spin_orbit_eV": 9.41, "least_direct_gap_with_spin_orbit_eV": 9.57}, "ground_state": {"method": "r²SCAN", "program": "dft", "energy_above_hull_meV_per_atom": 0, "band_gap_eV": 7.57, "magnetic_order": "none"}, "notes_on_the_results": {"on_the_method": {"known_error": "In our tests on 19 halides to which it gave over 6 eV, HSE06 was 2 eV narrower than the measured gap on average."}}, "run_times": {"this_property": ["HSE06 single point with band energies (11 atoms, 36 k-points, bands at 6 k-points): 17 s on 16 vCPUs (Intel Xeon).", "r²SCAN+SOC single point with band energies (11 atoms, 45 k-points, with a search for the band edges over many further k-points): 17 s on 16 vCPUs (Intel Xeon).", "HSE06+SOC single point with band energies (11 atoms, 36 k-points, bands at 1 k-point): 2.0 min on 16 vCPUs (Intel Xeon).", "Together these used 42 vCPU-minutes."]}}